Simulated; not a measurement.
{"material": "amorphous Mg₀.₆Ga₀.₄O₁.₂ on GaSb", "family": "amorphous insulators on silicon, germanium and other cubic channels", "design": {"channel": "GaSb", "host": "Mg", "guest": "Ga", "share": 0.4, "nitrogen": 0}, "what": "one periodic stack of amorphous Mg₀.₆Ga₀.₄O₁.₂ and GaSb(001), with two interfaces", "formula": "Ga84Mg54O120Sb40", "method": "A stack is periodic, with two abrupt interfaces on GaSb(001), and has no native oxide, interlayer, hydrogen or fixed charge. Both of the channel's faces end in Ga. The insulator has just enough extra anions to take the electrons of the faces' cut bonds. The insulator was melted and quenched between the faces by the learned potential PET-MAD, with every mass set to 25 u, under restraints that keep the channel whole, its back bonds free of anions, the anions apart and the film unpolarised. Then r²SCAN relaxed it for up to about eight steps at one k-point, with the channel's inner planes held, and lined up the two sides by the potentials at their atoms. The insulator's edges are medians over 6 cells of the glass alone, which PET-MAD quenched and r²SCAN relaxed. They are from PBE0 with 1/ε∞ of exact exchange, in one snapshot of PET-MAD's zero-point and 300 K vibrations. The channel's edges are HSE06's at r²SCAN's lattice, with the valence edge raised as spin–orbit coupling raises r²SCAN's. The code is our DFT code, but for the channel's lattice and spin–orbit shift and the glass's ε∞, which are VASP's.", "check_against_measurements": {"summary": "This method failed its check, against internal photoemission from one group on 12 channels and photoemission from seven groups on silicon. Between channels, a change in the insulator's conduction edge over the channel's valence edge was 0.68 eV off (root mean square), where 0.5 was allowed and predicting no change gives 0.70. A change of insulator was 0.69 eV off for electrons, against 0.64, and 0.87 for holes, against 0.92. Without silica, both were about twice as far off as predicting no change. Against internal photoemission, the conduction edges of insulators other than silica lay 0.5 eV too low on silicon, on average, and 0.5 eV too high on germanium. Barriers for holes were 0.7 eV too high on average, and Al₂O₃'s and HfO₂'s on silicon 0.9 to 2.3 eV too high. Nine of the alloy channels weren't compared, SiGe among them. The channel's gap, which the barrier for electrons subtracts, is unchecked, as are the density, the permittivity and the bonds.", "properties": {}}, "caveats": ["The potential feels no long-range field, and it sets where the ions near the interface end up, and so the interface's dipole. Melting eight pairs again in r²SCAN moved their mean barriers by up to 0.7 eV, and the standard errors leave that out.", "A stack has a gap if r²SCAN gives it over 0.3 eV at its one k-point. The others are averaged in, and the mean is unsound if they are the majority.", "By our own rule, a cell is partly crystallised if its cations' strongest Bragg peak is over half a perfect crystal's. Glassy ones have 0.15 to 0.4 of it, and some lie between.", "The hybrid's gaps of these glasses can miss those of real films by about 2 eV either way. Silica's is 9.9 eV against a measured 8.9 (Afanas'ev and Stesmans, 2000)."], "this_stack": {"electron_barrier_ev": 0.792, "hole_barrier_ev": 4.006, "r2scan_gap_at_one_k_point_ev": 1.066}, "mean_of_all_stacks": {"electron_barrier_ev": 0.905, "hole_barrier_ev": 3.893, "percent_with_a_gap": 100.0}, "partly_crystallised": false, "strongest_bragg_peak_of_the_cations": 0.15, "mean_atom_of_the_channel_faces": {"bonds_to_insulator_anions": 2.0, "bonds_to_insulator_cations": 0.438, "bonds_along_the_face": 0.0, "share_with_under_four_bonds": 0.0}, "largest_force_left_ev_angstrom": 0.112, "quench_ps": 14.4, "structure_from_learned_potential": {"lattice_angstrom": [[12.272, 0.0, 0.0], [0.0, 12.272, 0.0], [0.0, 0.0, 34.711]], "sites_fractional": [["Ga", 0.9868, 0.9858, 0.4324], ["Ga", 0.3033, 0.3035, 0.4489], ["Ga", 0.028, 0.525, 0.443], ["Ga", 0.2228, 0.7356, 0.4457], ["Ga", 0.5339, 0.036, 0.4605], ["Ga", 0.7195, 0.2473, 0.4519], ["Ga", 0.4962, 0.5054, 0.4399], ["Ga", 0.7776, 0.7817, 0.4294], ["Sb", 0.1368, 0.3777, 0.4016], ["Sb", 0.3903, 0.1339, 0.4074], ["Sb", 0.1285, 0.8697, 0.394], ["Sb", 0.3731, 0.6377, 0.3996], ["Sb", 0.6276, 0.3785, 0.399], ["Sb", 0.8691, 0.1416, 0.4004], ["Sb", 0.6154, 0.892, 0.4009], ["Sb", 0.8855, 0.6241, 0.3952], ["Ga", 0.004, 0.2529, 0.3557], ["Ga", 0.259, 0.0068, 0.3567], ["Ga", 0.0026, 0.7508, 0.3508], ["Ga", 0.2532, 0.5047, 0.355], ["Ga", 0.5022, 0.2499, 0.3554], ["Ga", 0.7514, 0.0068, 0.3557], ["Ga", 0.5034, 0.7562, 0.355], ["Ga", 0.7531, 0.5006, 0.3538], ["Sb", 0.125, 0.125, 0.3094], ["Sb", 0.375, 0.375, 0.3094], ["Sb", 0.125, 0.625, 0.3094], ["Sb", 0.375, 0.875, 0.3094], ["Sb", 0.625, 0.125, 0.3094], ["Sb", 0.875, 0.375, 0.3094], ["Sb", 0.625, 0.625, 0.3094], ["Sb", 0.875, 0.875, 0.3094], ["Ga", 0.0, 0.0, 0.2652], ["Ga", 0.25, 0.25, 0.2652], ["Ga", 0.0, 0.5, 0.2652], ["Ga", 0.25, 0.75, 0.2652], ["Ga", 0.5, 0.0, 0.2652], ["Ga", 0.75, 0.25, 0.2652], ["Ga", 0.5, 0.5, 0.2652], ["Ga", 0.75, 0.75, 0.2652], ["Sb", 0.125, 0.375, 0.221], ["Sb", 0.375, 0.125, 0.221], ["Sb", 0.125, 0.875, 0.221], ["Sb", 0.375, 0.625, 0.221], ["Sb", 0.625, 0.375, 0.221], ["Sb", 0.875, 0.125, 0.221], ["Sb", 0.625, 0.875, 0.221], ["Sb", 0.875, 0.625, 0.221], ["Ga", 0.0, 0.25, 0.1768], ["Ga", 0.25, 0.0, 0.1768], ["Ga", 0.0, 0.75, 0.1768], ["Ga", 0.25, 0.5, 0.1768], ["Ga", 0.5, 0.25, 0.1768], ["Ga", 0.75, 0.0, 0.1768], ["Ga", 0.5, 0.75, 0.1768], ["Ga", 0.75, 0.5, 0.1768], ["Sb", 0.125, 0.125, 0.1326], ["Sb", 0.375, 0.375, 0.1326], ["Sb", 0.125, 0.625, 0.1326], ["Sb", 0.375, 0.875, 0.1326], ["Sb", 0.625, 0.125, 0.1326], ["Sb", 0.875, 0.375, 0.1326], ["Sb", 0.625, 0.625, 0.1326], ["Sb", 0.875, 0.875, 0.1326], ["Ga", 0.0087, 0.993, 0.0858], ["Ga", 0.2545, 0.2446, 0.0871], ["Ga", 0.0023, 0.498, 0.0901], ["Ga", 0.2531, 0.7422, 0.0863], ["Ga", 0.5069, 0.9938, 0.089], ["Ga", 0.7484, 0.2478, 0.0865], ["Ga", 0.5028, 0.4967, 0.086], ["Ga", 0.7499, 0.7464, 0.0888], ["Sb", 0.1151, 0.3678, 0.0442], ["Sb", 0.3827, 0.1116, 0.0446], ["Sb", 0.135, 0.8648, 0.0391], ["Sb", 0.3651, 0.6044, 0.0407], ["Sb", 0.6224, 0.3664, 0.039], ["Sb", 0.874, 0.1162, 0.0432], ["Sb", 0.6225, 0.8628, 0.0428], ["Sb", 0.8704, 0.6115, 0.0474], ["Ga", 0.9673, 0.2664, 0.999], ["Ga", 0.2904, 0.9693, 0.9956], ["Ga", 0.9843, 0.7404, 0.0034], ["Ga", 0.2261, 0.4678, 0.9897], ["Ga", 0.5115, 0.2171, 0.9955], ["Ga", 0.7782, 0.9578, 0.002], ["Ga", 0.4698, 0.7562, 0.0009], ["Ga", 0.774, 0.4731, 0.9979], ["Mg", 0.2487, 0.7724, 0.8661], ["Ga", 0.8557, 0.0533, 0.8249], ["O", 0.2401, 0.143, 0.8141], ["Mg", 0.2894, 0.3707, 0.662], ["O", 0.6672, 0.1092, 0.4672], ["O", 0.8027, 0.5515, 0.7062], ["Mg", 0.9332, 0.1141, 0.7403], ["Mg", 0.092, 0.6867, 0.7907], ["O", 0.3087, 0.9097, 0.7714], ["O", 0.9691, 0.5043, 0.4913], ["O", 0.7485, 0.9835, 0.8523], ["Mg", 0.5754, 0.3826, 0.7134], ["O", 0.1669, 0.6672, 0.67], ["O", 0.123, 0.6772, 0.8861], ["O", 0.87, 0.3691, 0.9785], ["Mg", 0.6924, 0.857, 0.6483], ["O", 0.592, 0.4672, 0.6659], ["Ga", 0.6582, 0.5082, 0.5769], ["O", 0.3905, 0.765, 0.5546], ["O", 0.229, 0.9333, 0.8642], ["Mg", 0.5013, 0.4322, 0.8687], ["Ga", 0.7193, 0.1052, 0.5969], ["Mg", 0.2813, 0.034, 0.9041], ["Mg", 0.1456, 0.567, 0.6215], ["Ga", 0.0508, 0.3349, 0.7812], ["O", 0.6099, 0.2097, 0.5917], ["Ga", 0.4287, 0.2018, 0.7016], ["O", 0.0035, 0.1665, 0.6929], ["O", 0.758, 0.5173, 0.8014], ["Mg", 0.3022, 0.2857, 0.8445], ["Ga", 0.9411, 0.8922, 0.6695], ["Ga", 0.1428, 0.0546, 0.572], ["Mg", 0.3077, 0.9965, 0.8193], ["Ga", 0.9066, 0.4233, 0.6079], ["Ga", 0.8927, 0.8967, 0.9363], ["Mg", 0.9194, 0.1591, 0.6429], ["O", 0.2108, 0.0766, 0.7217], ["O", 0.7569, 0.1064, 0.7289], ["Mg", 0.1444, 0.3553, 0.9004], ["O", 0.9541, 0.7358, 0.6741], ["Mg", 0.077, 0.1644, 0.4937], ["Mg", 0.4576, 0.5432, 0.6394], ["Mg", 0.7515, 0.2537, 0.8603], ["O", 0.6183, 0.151, 0.8803], ["Ga", 0.4957, 0.1608, 0.9174], ["Mg", 0.5714, 0.9988, 0.864], ["Ga", 0.9036, 0.9517, 0.5863], ["Ga", 0.7167, 0.2077, 0.7667], ["O", 0.028, 0.4607, 0.9083], ["Mg", 0.7213, 0.1168, 0.9255], ["O", 0.0731, 0.9026, 0.697], ["O", 0.8813, 0.8839, 0.451], ["Ga", 0.6682, 0.1156, 0.6831], ["Mg", 0.7285, 0.671, 0.7943], ["O", 0.3749, 0.595, 0.6883], ["O", 0.4298, 0.0399, 0.6068], ["Mg", 0.0355, 0.3369, 0.6916], ["O", 0.6303, 0.363, 0.843], ["O", 0.8058, 0.8873, 0.6906], ["O", 0.9838, 0.3138, 0.6337], ["O", 0.561, 0.603, 0.6001], ["Mg", 0.0751, 0.612, 0.5136], ["O", 0.0111, 0.9601, 0.9169], ["O", 0.8623, 0.5864, 0.8751], ["Ga", 0.5709, 0.7922, 0.7661], ["Mg", 0.8421, 0.6403, 0.9284], ["Mg", 0.5894, 0.5683, 0.934], ["Mg", 0.743, 0.9359, 0.7395], ["Mg", 0.1174, 0.9007, 0.5048], ["O", 0.2275, 0.2359, 0.4897], ["Ga", 0.7185, 0.5433, 0.6629], ["O", 0.7054, 0.3461, 0.7487], ["Ga", 0.8932, 0.6784, 0.6286], ["O", 0.97, 0.9996, 0.6348], ["O", 0.7133, 0.7633, 0.7477], ["O", 0.2036, 0.3165, 0.7677], ["O", 0.9251, 0.7955, 0.5982], ["O", 0.9119, 0.1716, 0.5004], ["Mg", 0.5624, 0.3228, 0.6288], ["Mg", 0.1919, 0.5579, 0.8468], ["Mg", 0.5255, 0.2269, 0.8351], ["O", 0.6237, 0.7625, 0.544], ["Ga", 0.6629, 0.6538, 0.5089], ["Mg", 0.125, 0.2839, 0.5987], ["Ga", 0.9266, 0.2197, 0.5491], ["O", 0.9832, 0.6603, 0.9568], ["O", 0.045, 0.3406, 0.8345], ["Mg", 0.6229, 0.426, 0.7907], ["Mg", 0.3303, 0.3991, 0.5836], ["O", 0.5533, 0.5044, 0.7504], ["O", 0.4307, 0.2688, 0.881], ["Mg", 0.4636, 0.4703, 0.5169], ["O", 0.4607, 0.0447, 0.8248], ["Ga", 0.4713, 0.9449, 0.6463], ["O", 0.4184, 0.3517, 0.8105], ["O", 0.4108, 0.2367, 0.956], ["O", 0.5997, 0.939, 0.7649], ["O", 0.2404, 0.6886, 0.8186], ["O", 0.2223, 0.5838, 0.955], ["O", 0.5392, 0.8261, 0.6242], ["O", 0.8719, 0.1189, 0.5828], ["O", 0.4105, 0.3385, 0.7216], ["Mg", 0.825, 0.455, 0.7493], ["Ga", 0.7455, 0.8383, 0.8653], ["Ga", 0.3428, 0.3847, 0.7664], ["O", 0.838, 0.3871, 0.8705], ["Mg", 0.0548, 0.777, 0.569], ["O", 0.4619, 0.1991, 0.5241], ["Mg", 0.0676, 0.9329, 0.8643], ["Mg", 0.0912, 0.1782, 0.8378], ["O", 0.5087, 0.6975, 0.9536], ["Ga", 0.079, 0.7515, 0.7061], ["O", 0.7636, 0.1527, 0.6468], ["Mg", 0.305, 0.7498, 0.773], ["Mg", 0.469, 0.8512, 0.9234], ["O", 0.7665, 0.7321, 0.4818], ["Ga", 0.1893, 0.1617, 0.7639], ["O", 0.2455, 0.8192, 0.4888], ["Mg", 0.1882, 0.1987, 0.9519], ["Ga", 0.7402, 0.4997, 0.8559], ["O", 0.0368, 0.5673, 0.8247], ["Mg", 0.8355, 0.4362, 0.5129], ["O", 0.5687, 0.2315, 0.6832], ["O", 0.5778, 0.186, 0.7826], ["O", 0.3891, 0.737, 0.8897], ["O", 0.0414, 0.1768, 0.7777], ["Mg", 0.3162, 0.7315, 0.6615], ["O", 0.8427, 0.1958, 0.9047], ["O", 0.4455, 0.7357, 0.7459], ["O", 0.0698, 0.0191, 0.4743], ["O", 0.8407, 0.9261, 0.5322], ["O", 0.7764, 0.9873, 0.9496], ["Mg", 0.8255, 0.7137, 0.7106], ["O", 0.2343, 0.0501, 0.9568], ["Mg", 0.512, 0.0732, 0.5536], ["O", 0.5844, 0.7184, 0.8111], ["O", 0.0264, 0.2266, 0.9516], ["Mg", 0.7857, 0.0687, 0.5059], ["O", 0.8046, 0.1878, 0.8095], ["Ga", 0.8842, 0.817, 0.4996], ["O", 0.4291, 0.0775, 0.7314], ["Mg", 0.9616, 0.7015, 0.8576], ["O", 0.2907, 0.239, 0.5774], ["Mg", 0.8999, 0.3382, 0.9235], ["O", 0.2615, 0.0335, 0.5384], ["Ga", 0.3163, 0.1781, 0.5274], ["O", 0.0334, 0.8184, 0.8254], ["O", 0.9022, 0.3638, 0.559], ["O", 0.966, 0.3828, 0.7428], ["O", 0.3309, 0.6367, 0.6169], ["O", 0.7342, 0.5515, 0.955], ["Mg", 0.3598, 0.8868, 0.5184], ["O", 0.1957, 0.4156, 0.614], ["O", 0.7252, 0.3178, 0.4985], ["O", 0.6022, 0.1535, 0.9597], ["O", 0.669, 0.0567, 0.5465], ["O", 0.4531, 0.4888, 0.9208], ["Ga", 0.5186, 0.7366, 0.5816], ["O", 0.4183, 0.3919, 0.6295], ["O", 0.3529, 0.8953, 0.6775], ["O", 0.3893, 0.8677, 0.9761], ["O", 0.1773, 0.6911, 0.7417], ["O", 0.9628, 0.7399, 0.7519], ["O", 0.1709, 0.4341, 0.6939], ["O", 0.4451, 0.0165, 0.9063], ["O", 0.3137, 0.5302, 0.7571], ["O", 0.2568, 0.426, 0.87], ["Mg", 0.6942, 0.8993, 0.5539], ["O", 0.177, 0.0944, 0.6221], ["O", 0.3242, 0.207, 0.6643], ["Mg", 0.3639, 0.3601, 0.9242], ["Ga", 0.4454, 0.5888, 0.7355], ["O", 0.2247, 0.3579, 0.9524], ["O", 0.553, 0.5739, 0.4854], ["O", 0.6017, 0.8423, 0.8829], ["O", 0.6142, 0.5673, 0.8758], ["O", 0.8449, 0.789, 0.9028], ["O", 0.7451, 0.5544, 0.5369], ["O", 0.7511, 0.6892, 0.6476], ["Ga", 0.922, 0.8365, 0.7898], ["O", 0.3374, 0.5126, 0.5448], ["Mg", 0.3695, 0.625, 0.9304], ["O", 0.752, 0.9454, 0.6051], ["Ga", 0.3026, 0.6443, 0.5649], ["O", 0.5967, 0.9857, 0.6732], ["Ga", 0.3193, 0.97, 0.7236], ["O", 0.9745, 0.5568, 0.6167], ["Ga", 0.2251, 0.5649, 0.7105], ["Ga", 0.3235, 0.141, 0.6173], ["Mg", 0.5306, 0.7075, 0.8619], ["O", 0.8859, 0.8485, 0.9876], ["O", 0.4066, 0.4041, 0.4672], ["Ga", 0.0918, 0.5958, 0.9284], ["O", 0.078, 0.1877, 0.5547], ["O", 0.8218, 0.7693, 0.8244], ["O", 0.06, 0.9365, 0.5613], ["O", 0.5611, 0.41, 0.5573], ["Ga", 0.5128, 0.0533, 0.7756], ["O", 0.986, 0.0669, 0.8506], ["O", 0.0156, 0.765, 0.5138], ["Mg", 0.1121, 0.0533, 0.6754], ["O", 0.4846, 0.9743, 0.5053], ["O", 0.1383, 0.6192, 0.4616], ["Ga", 0.9648, 0.4675, 0.8564], ["O", 0.1714, 0.1936, 0.891], ["O", 0.1488, 0.6501, 0.5659], ["O", 0.8776, 0.9763, 0.7764], ["Mg", 0.9822, 0.1168, 0.9099], ["Mg", 0.6062, 0.2699, 0.5369], ["O", 0.7604, 0.4649, 0.6166]]}, "structure_after_r2scan": {"lattice_angstrom": [[12.272, 0.0, 0.0], [0.0, 12.272, 0.0], [0.0, 0.0, 34.711]], "sites_fractional": [["Ga", 0.9819, 0.9884, 0.4329], ["Ga", 0.2973, 0.3083, 0.4476], ["Ga", 0.0235, 0.5299, 0.4435], ["Ga", 0.2141, 0.7404, 0.4447], ["Ga", 0.5322, 0.0371, 0.4569], ["Ga", 0.7198, 0.2468, 0.4529], ["Ga", 0.492, 0.5084, 0.4385], ["Ga", 0.7758, 0.7838, 0.4301], ["Sb", 0.1332, 0.3831, 0.4018], ["Sb", 0.3879, 0.1393, 0.4069], ["Sb", 0.1233, 0.8747, 0.3934], ["Sb", 0.3684, 0.6418, 0.3997], ["Sb", 0.6257, 0.3793, 0.3999], ["Sb", 0.8665, 0.1436, 0.4008], ["Sb", 0.6158, 0.8927, 0.4004], ["Sb", 0.8819, 0.6269, 0.3955], ["Ga", 0.0042, 0.2539, 0.3558], ["Ga", 0.2595, 0.0088, 0.3566], ["Ga", 0.0018, 0.7503, 0.3506], ["Ga", 0.253, 0.5061, 0.3548], ["Ga", 0.5022, 0.2513, 0.355], ["Ga", 0.7517, 0.0074, 0.3552], ["Ga", 0.5023, 0.7559, 0.3548], ["Ga", 0.7516, 0.4999, 0.3539], ["Sb", 0.125, 0.125, 0.3094], ["Sb", 0.375, 0.375, 0.3094], ["Sb", 0.125, 0.625, 0.3094], ["Sb", 0.375, 0.875, 0.3094], ["Sb", 0.625, 0.125, 0.3094], ["Sb", 0.875, 0.375, 0.3094], ["Sb", 0.625, 0.625, 0.3094], ["Sb", 0.875, 0.875, 0.3094], ["Ga", 0.0, 0.0, 0.2652], ["Ga", 0.25, 0.25, 0.2652], ["Ga", 0.0, 0.5, 0.2652], ["Ga", 0.25, 0.75, 0.2652], ["Ga", 0.5, 0.0, 0.2652], ["Ga", 0.75, 0.25, 0.2652], ["Ga", 0.5, 0.5, 0.2652], ["Ga", 0.75, 0.75, 0.2652], ["Sb", 0.125, 0.375, 0.221], ["Sb", 0.375, 0.125, 0.221], ["Sb", 0.125, 0.875, 0.221], ["Sb", 0.375, 0.625, 0.221], ["Sb", 0.625, 0.375, 0.221], ["Sb", 0.875, 0.125, 0.221], ["Sb", 0.625, 0.875, 0.221], ["Sb", 0.875, 0.625, 0.221], ["Ga", 0.0, 0.25, 0.1768], ["Ga", 0.25, 0.0, 0.1768], ["Ga", 0.0, 0.75, 0.1768], ["Ga", 0.25, 0.5, 0.1768], ["Ga", 0.5, 0.25, 0.1768], ["Ga", 0.75, 0.0, 0.1768], ["Ga", 0.5, 0.75, 0.1768], ["Ga", 0.75, 0.5, 0.1768], ["Sb", 0.125, 0.125, 0.1326], ["Sb", 0.375, 0.375, 0.1326], ["Sb", 0.125, 0.625, 0.1326], ["Sb", 0.375, 0.875, 0.1326], ["Sb", 0.625, 0.125, 0.1326], ["Sb", 0.875, 0.375, 0.1326], ["Sb", 0.625, 0.625, 0.1326], ["Sb", 0.875, 0.875, 0.1326], ["Ga", 0.0066, 0.9968, 0.0858], ["Ga", 0.2508, 0.2477, 0.0872], ["Ga", 0.9995, 0.4997, 0.0904], ["Ga", 0.25, 0.7451, 0.0865], ["Ga", 0.5032, 0.9976, 0.0891], ["Ga", 0.7465, 0.25, 0.0858], ["Ga", 0.502, 0.4978, 0.086], ["Ga", 0.7464, 0.749, 0.0888], ["Sb", 0.1138, 0.3731, 0.0438], ["Sb", 0.373, 0.1119, 0.0445], ["Sb", 0.1296, 0.8666, 0.039], ["Sb", 0.3663, 0.6112, 0.0405], ["Sb", 0.6154, 0.3671, 0.038], ["Sb", 0.8778, 0.1246, 0.0416], ["Sb", 0.6181, 0.8677, 0.0428], ["Sb", 0.866, 0.613, 0.0476], ["Ga", 0.9717, 0.2763, 0.9957], ["Ga", 0.2774, 0.9721, 0.9947], ["Ga", 0.9764, 0.7459, 0.0043], ["Ga", 0.2267, 0.4852, 0.9927], ["Ga", 0.4911, 0.2236, 0.9949], ["Ga", 0.7736, 0.9675, 0.0043], ["Ga", 0.4652, 0.7674, 0.0], ["Ga", 0.7684, 0.4759, 0.9986], ["Mg", 0.236, 0.7802, 0.8651], ["Ga", 0.848, 0.0633, 0.8261], ["O", 0.2241, 0.143, 0.811], ["Mg", 0.2877, 0.3785, 0.662], ["O", 0.6634, 0.1101, 0.468], ["O", 0.7934, 0.5589, 0.7063], ["Mg", 0.9213, 0.116, 0.7393], ["Mg", 0.0743, 0.6905, 0.7887], ["O", 0.2975, 0.9144, 0.7694], ["O", 0.9647, 0.5084, 0.4919], ["O", 0.7427, 0.9945, 0.8549], ["Mg", 0.5674, 0.3876, 0.7155], ["O", 0.1754, 0.6718, 0.6638], ["O", 0.1146, 0.6832, 0.8863], ["O", 0.8675, 0.3761, 0.9783], ["Mg", 0.6914, 0.8647, 0.6496], ["O", 0.5876, 0.4716, 0.6684], ["Ga", 0.6515, 0.5127, 0.576], ["O", 0.3847, 0.7741, 0.5511], ["O", 0.2167, 0.9416, 0.8638], ["Mg", 0.5092, 0.4391, 0.8746], ["Ga", 0.7093, 0.1163, 0.5972], ["Mg", 0.2682, 0.0483, 0.9024], ["Mg", 0.1275, 0.5631, 0.6217], ["Ga", 0.0376, 0.3343, 0.7804], ["O", 0.6159, 0.233, 0.5911], ["Ga", 0.42, 0.209, 0.701], ["O", 0.9954, 0.175, 0.6933], ["O", 0.7521, 0.5311, 0.802], ["Mg", 0.2897, 0.2945, 0.8499], ["Ga", 0.9373, 0.891, 0.6631], ["Ga", 0.1376, 0.0641, 0.5706], ["Mg", 0.2946, 0.0014, 0.8179], ["Ga", 0.8959, 0.4262, 0.6074], ["Ga", 0.8799, 0.9031, 0.9384], ["Mg", 0.9108, 0.1706, 0.6437], ["O", 0.1962, 0.0762, 0.7194], ["O", 0.7498, 0.1131, 0.7297], ["Mg", 0.133, 0.3571, 0.9067], ["O", 0.9521, 0.7233, 0.6795], ["Mg", 0.0694, 0.1702, 0.4926], ["Mg", 0.4615, 0.5482, 0.6405], ["Mg", 0.7377, 0.2627, 0.8607], ["O", 0.6061, 0.1599, 0.8792], ["Ga", 0.4821, 0.1725, 0.9159], ["Mg", 0.558, 0.0099, 0.8633], ["Ga", 0.8985, 0.9703, 0.5868], ["Ga", 0.7085, 0.2148, 0.7677], ["O", 0.0198, 0.4678, 0.9086], ["Mg", 0.7066, 0.1257, 0.9262], ["O", 0.0748, 0.9013, 0.6877], ["O", 0.8804, 0.8832, 0.4525], ["Ga", 0.6627, 0.1233, 0.6842], ["Mg", 0.7172, 0.6838, 0.7943], ["O", 0.3691, 0.5941, 0.6882], ["O", 0.4275, 0.0505, 0.6062], ["Mg", 0.0295, 0.3423, 0.6926], ["O", 0.6183, 0.3695, 0.8416], ["O", 0.8095, 0.8901, 0.6909], ["O", 0.9779, 0.3212, 0.6332], ["O", 0.5692, 0.6089, 0.6033], ["Mg", 0.0684, 0.6188, 0.5151], ["O", 0.9967, 0.9677, 0.9183], ["O", 0.8592, 0.5954, 0.8772], ["Ga", 0.5563, 0.7989, 0.765], ["Mg", 0.8356, 0.6474, 0.9303], ["Mg", 0.5847, 0.5819, 0.9361], ["Mg", 0.7343, 0.9397, 0.739], ["Mg", 0.1044, 0.9018, 0.5056], ["O", 0.2206, 0.2418, 0.4886], ["Ga", 0.7107, 0.5515, 0.6626], ["O", 0.7003, 0.3541, 0.7499], ["Ga", 0.8895, 0.6794, 0.6332], ["O", 0.9646, 0.018, 0.635], ["O", 0.6989, 0.7713, 0.7466], ["O", 0.1837, 0.3156, 0.7602], ["O", 0.934, 0.8125, 0.6112], ["O", 0.902, 0.1741, 0.4996], ["Mg", 0.5623, 0.3308, 0.6316], ["Mg", 0.1823, 0.5652, 0.8476], ["Mg", 0.5099, 0.2405, 0.8328], ["O", 0.6124, 0.7639, 0.5458], ["Ga", 0.6521, 0.6608, 0.5094], ["Mg", 0.122, 0.2888, 0.5982], ["Ga", 0.9187, 0.2283, 0.5476], ["O", 0.977, 0.6685, 0.9571], ["O", 0.0384, 0.3441, 0.8336], ["Mg", 0.6227, 0.4387, 0.7916], ["Mg", 0.3308, 0.4061, 0.5828], ["O", 0.5414, 0.5073, 0.7525], ["O", 0.429, 0.2889, 0.8822], ["Mg", 0.45, 0.4865, 0.5149], ["O", 0.4476, 0.0504, 0.8235], ["Ga", 0.4704, 0.9544, 0.6454], ["O", 0.39, 0.3397, 0.8086], ["O", 0.3854, 0.2388, 0.9549], ["O", 0.5868, 0.9457, 0.7633], ["O", 0.2243, 0.6964, 0.8169], ["O", 0.2166, 0.5965, 0.9557], ["O", 0.5436, 0.8429, 0.621], ["O", 0.8603, 0.1286, 0.581], ["O", 0.3974, 0.3466, 0.7197], ["Mg", 0.8191, 0.465, 0.7496], ["Ga", 0.7341, 0.8502, 0.8684], ["Ga", 0.3231, 0.3809, 0.7649], ["O", 0.829, 0.3965, 0.869], ["Mg", 0.0485, 0.787, 0.5737], ["O", 0.4562, 0.203, 0.5234], ["Mg", 0.0556, 0.9426, 0.8664], ["Mg", 0.0866, 0.1835, 0.8383], ["O", 0.5028, 0.7115, 0.9522], ["Ga", 0.0889, 0.7553, 0.6972], ["O", 0.7554, 0.1622, 0.6471], ["Mg", 0.2909, 0.7559, 0.7718], ["Mg", 0.4559, 0.8623, 0.9223], ["O", 0.7587, 0.736, 0.4823], ["Ga", 0.1723, 0.161, 0.7616], ["O", 0.232, 0.8239, 0.4882], ["Mg", 0.2097, 0.2098, 0.9555], ["Ga", 0.7398, 0.5176, 0.8566], ["O", 0.0282, 0.5721, 0.825], ["Mg", 0.8279, 0.4433, 0.5121], ["O", 0.5619, 0.2381, 0.6844], ["O", 0.5677, 0.1931, 0.7812], ["O", 0.3775, 0.7444, 0.8885], ["O", 0.0251, 0.1777, 0.7773], ["Mg", 0.325, 0.7387, 0.6622], ["O", 0.8272, 0.2086, 0.9066], ["O", 0.4316, 0.7382, 0.7443], ["O", 0.0639, 0.0229, 0.4751], ["O", 0.831, 0.9272, 0.5352], ["O", 0.7677, 0.9998, 0.9516], ["Mg", 0.8255, 0.7193, 0.7152], ["O", 0.2229, 0.054, 0.9559], ["Mg", 0.4993, 0.0684, 0.5486], ["O", 0.5681, 0.7226, 0.8097], ["O", 0.0299, 0.2433, 0.9463], ["Mg", 0.7743, 0.0703, 0.5089], ["O", 0.7933, 0.196, 0.8108], ["Ga", 0.8737, 0.8198, 0.5016], ["O", 0.4163, 0.0859, 0.7309], ["Mg", 0.9586, 0.7061, 0.8591], ["O", 0.2864, 0.2481, 0.5759], ["Mg", 0.8888, 0.3508, 0.9231], ["O", 0.2577, 0.0415, 0.5382], ["Ga", 0.3103, 0.1861, 0.5262], ["O", 0.0195, 0.8282, 0.8285], ["O", 0.8957, 0.3716, 0.5581], ["O", 0.9571, 0.3906, 0.7424], ["O", 0.3686, 0.6702, 0.6147], ["O", 0.7289, 0.5543, 0.9553], ["Mg", 0.3516, 0.8903, 0.5147], ["O", 0.1943, 0.4218, 0.6126], ["O", 0.7192, 0.3221, 0.4987], ["O", 0.5848, 0.1711, 0.9578], ["O", 0.6553, 0.0542, 0.5495], ["O", 0.45, 0.4999, 0.9235], ["Ga", 0.5032, 0.7367, 0.5848], ["O", 0.4167, 0.3997, 0.6292], ["O", 0.3526, 0.9017, 0.6766], ["O", 0.3806, 0.8752, 0.9753], ["O", 0.1638, 0.6946, 0.7383], ["O", 0.9368, 0.7383, 0.7593], ["O", 0.1596, 0.4447, 0.6898], ["O", 0.4321, 0.0283, 0.9048], ["O", 0.2994, 0.5298, 0.7564], ["O", 0.2444, 0.4362, 0.8747], ["Mg", 0.6841, 0.8982, 0.5601], ["O", 0.1709, 0.1082, 0.6202], ["O", 0.3188, 0.2141, 0.6629], ["Mg", 0.3517, 0.3774, 0.9241], ["Ga", 0.433, 0.5892, 0.7371], ["O", 0.2196, 0.3733, 0.956], ["O", 0.5449, 0.5832, 0.4833], ["O", 0.5875, 0.8539, 0.8819], ["O", 0.6108, 0.5767, 0.877], ["O", 0.8271, 0.7961, 0.9063], ["O", 0.7377, 0.5598, 0.5361], ["O", 0.7464, 0.6962, 0.6472], ["Ga", 0.9053, 0.8433, 0.7941], ["O", 0.3283, 0.5259, 0.5461], ["Mg", 0.3625, 0.6362, 0.9308], ["O", 0.7533, 0.9545, 0.6077], ["Ga", 0.2977, 0.6586, 0.5664], ["O", 0.5936, 0.9927, 0.6741], ["Ga", 0.3102, 0.9765, 0.722], ["O", 0.9641, 0.5613, 0.6151], ["Ga", 0.2196, 0.5679, 0.7092], ["Ga", 0.3195, 0.1501, 0.6157], ["Mg", 0.5205, 0.7163, 0.8616], ["O", 0.8768, 0.8548, 0.9894], ["O", 0.3982, 0.4112, 0.4662], ["Ga", 0.086, 0.6027, 0.9292], ["O", 0.0702, 0.1958, 0.5534], ["O", 0.803, 0.778, 0.8278], ["O", 0.0514, 0.9459, 0.5622], ["O", 0.5472, 0.4249, 0.5542], ["Ga", 0.5015, 0.0609, 0.7748], ["O", 0.9768, 0.0799, 0.8533], ["O", 0.0032, 0.7677, 0.5191], ["Mg", 0.1005, 0.0606, 0.6722], ["O", 0.4748, 0.9775, 0.5007], ["O", 0.13, 0.6262, 0.4625], ["Ga", 0.961, 0.4709, 0.8567], ["O", 0.1907, 0.2055, 0.889], ["O", 0.1451, 0.6604, 0.5704], ["O", 0.8658, 0.9829, 0.7782], ["Mg", 0.9618, 0.1233, 0.9127], ["Mg", 0.5943, 0.283, 0.5366], ["O", 0.7517, 0.4672, 0.6169]]}, "definitions": "The barrier for holes is the channel's valence edge less the insulator's, and that for electrons is the insulator's conduction edge less the channel's. By our own rule, the glass's valence edge passes over one filled level for every 20 anions, which in oxides usually puts it 0.2 to 0.7 eV under the highest, and with nitrogen can put it further. Its conduction edge passes over up to as many empty levels that are spread over fewer than ten atoms.", "run_times": ["r²SCAN and HSE06 on the channel's crystal in our DFT code (8 atoms): 64 s on 16 vCPUs (AMD EPYC).", "melt, quench and vibrations of the glass with PET-MAD, 6 runs (132 atoms): 2,598 to 3,046 s each on 4 vCPUs (AMD EPYC).", "r²SCAN relaxation of the glass in our DFT code, 6 runs (132 atoms): 172 to 951 s each on 16 vCPUs (AMD EPYC, Intel Xeon).", "levels of the glass in our DFT code, once with HSE06 and twice with dielectric-dependent PBE0, 6 runs (132 atoms): 370 to 1,791 s each on 16 vCPUs (AMD EPYC, Intel Xeon).", "melt and quench of the insulator on the channel with PET-MAD, 10 runs (298 atoms): 902 to 1,756 s each on 16 vCPUs (AMD EPYC, Intel Xeon).", "r²SCAN relaxation of the stack in our DFT code, 10 runs (298 atoms): 430 to 1,107 s each on 16 vCPUs (AMD EPYC, Intel Xeon)."]}